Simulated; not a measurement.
{"formula": "Ba2ZnScSe5", "space_group": "Cmc2_1", "property": "Bader charges", "method": {"name": "r²SCAN+rVV10, with Bader's analysis of the density", "program": "our DFT code", "known_error": "In our tests on over 100 crystals, our DFT code's and VASP's mean charges of an element differed by 0.01 e in the median, and by about 0.3 e at most, in perchlorates, where our DFT code's match a calculation with all the electrons."}, "notes": ["Sites are numbered by element in the order of the structure's list, and are given only where an element's atoms differ by 0.05 e or more.", "A Bader charge is not an oxidation state: in a salt it's usually smaller, and in an alloy it also counts how the atoms share the space.", "Our own script averages the atoms' charges, and gives any maximum of the density on a bond between two like atoms of a non-metal or metalloid to those atoms.", "Electrons between the atoms, as in an electride, count as an atom's unless the density has a maximum there."], "values": {"mean_charges_e": {"Ba": 1.44, "Zn": 0.76, "Sc": 1.8, "Se": -1.09}, "charges_of_unlike_sites_e": {"Se1": -0.87, "Se2": -1.16, "Se3": -1.18, "Se4": -1.21, "Se5": -1.03}, "mean_basin_volumes_Å3": {"Ba": 26.2, "Zn": 14.4, "Sc": 11.1, "Se": 33.9}}, "structure": {"cell": {"a": 4.158, "b": 18.373, "c": 12.958}, "sites": [["Ba", "4a", 0, 0.1203, 0], ["Ba", "4a", 0, 0.1287, 0.3716], ["Zn", "4a", 0, 0.4401, 0.2563], ["Sc", "4a", 0, 0.2026, 0.675], ["Se", "4a", 0, 0.0501, 0.6556], ["Se", "4a", 0, 0.2989, 0.0391], ["Se", "4a", 0, 0.3083, 0.3174], ["Se", "4a", 0, 0.3451, 0.6833], ["Se", "4a", 0, 0.5013, 0.4194]], "relaxed_in": "r²SCAN+rVV10", "starting_structure": "a calculated one from the Alexandria database"}, "ground_state": {"method": "r²SCAN+rVV10", "program": "our DFT code", "energy_above_hull_meV_per_atom": 84, "magnetic_order": "none"}, "run_times": {"this_property": ["Our DFT code, r²SCAN+rVV10 single point with Bader charges (18 atoms, 180 k-points): 65 s on 16 vCPUs (AMD EPYC)."]}}